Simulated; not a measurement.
{"series": "Light impurities in Ni₃Si, between the sites", "what_changes": "the guest", "about": "These values are gathered from the members' own records, and the series may have further members that aren't given here. A pair of members is compared in the methods that have both. The methods disagree on it if two put it in opposite orders, each by more than any stated margin, and it's otherwise too close to tell if one is within that margin. Signs are counted likewise. A percentage is null where the mean size is within the margin. Agreement between methods doesn't show that they're right.", "quantities": [{"quantity": "the static solution energy from the guest's element, in eV", "methods_and_checks": ["Calculated in VASP, in an ideal crystal, at r²SCAN's structures, which began from learned potentials' searches. The other methods are single points. We found no sound measurement for this sort of guest and host, so these values are unchecked."], "members": [{"member": "H", "note": "The guest's element is taken as H₂ gas. Its own record lists a doubt.", "r²SCAN": -0.12, "r²SCAN+rVV10": -0.15, "PBEsol": -0.32, "RPBE": 0.04}, {"member": "He", "note": "The guest's element is taken as He gas. Its own record lists a doubt.", "r²SCAN": 5.13, "r²SCAN+rVV10": 5.17, "PBEsol": 4.98, "RPBE": 5.04}, {"member": "B", "note": "The guest's element is taken as α-rhombohedral B. Its own record lists a doubt.", "r²SCAN": 0.93, "r²SCAN+rVV10": 0.97, "PBEsol": 0.8, "RPBE": 0.77}, {"member": "C", "note": "The guest's element is taken as diamond, which is not its standard state. Its own record lists a doubt.", "r²SCAN": 1.54, "r²SCAN+rVV10": 1.59, "PBEsol": 1.38, "RPBE": 1.37}, {"member": "N", "note": "The guest's element is taken as N₂ gas. Its own record lists a doubt.", "r²SCAN": 1.97, "r²SCAN+rVV10": 1.89, "PBEsol": 1.64, "RPBE": 2.23}, {"member": "O", "note": "The guest's element is taken as O₂ gas. Its own record lists a doubt.", "r²SCAN": 1.0, "r²SCAN+rVV10": 0.94, "PBEsol": 1.07, "RPBE": 1.27}, {"member": "F", "note": "The guest's element is taken as F₂ gas. Its own record lists a doubt.", "r²SCAN": 1.72, "r²SCAN+rVV10": 1.71, "PBEsol": 1.96, "RPBE": 1.9}, {"member": "P", "note": "The guest's element is taken as P₂ gas, which is not its standard state. Its own record lists a doubt.", "r²SCAN+rVV10": 1.92, "PBEsol": 1.67, "RPBE": 1.78}, {"member": "S", "note": "The guest's element is taken as S₂ gas, which is not its standard state. Its own record lists a doubt.", "r²SCAN": 3.61, "r²SCAN+rVV10": 3.53, "PBEsol": 3.12, "RPBE": 3.29}, {"member": "Cl", "note": "The guest's element is taken as Cl₂ gas. Its own record lists a doubt.", "r²SCAN": 6.57, "r²SCAN+rVV10": 6.54, "PBEsol": 6.2, "RPBE": 6.15}, {"member": "Ar", "note": "The guest's element is taken as Ar gas. In its lowest form the guest has taken a host atom's site, and pushed that atom out. In the lowest interstitial at least one of the host's atoms has left its own site, which may take a high barrier. The values assume that such an atom stays near, though it may go off altogether and leave the guest with a vacancy. By the quicker settings, the guest in the undisturbed crystal lies about 0.8 eV higher, and would have a higher solution energy, a stronger binding to vacancies and perhaps a lower barrier, by up to that much. Its own record lists a doubt.", "r²SCAN": 11.83, "r²SCAN+rVV10": 11.86, "PBEsol": 11.59, "RPBE": 11.15}, {"member": "Br", "note": "The guest's element is taken as Br₂ gas, which is not its standard state. In its lowest form the guest has taken a host atom's site, and pushed that atom out. Its own record lists a doubt.", "r²SCAN": 7.76, "r²SCAN+rVV10": 7.72, "PBEsol": 7.36, "RPBE": 7.2}, {"member": "I", "note": "The guest's element is taken as I₂ gas, which is not its standard state. In its lowest form the guest has taken a host atom's site, and pushed that atom out. In the lowest interstitial at least one of the host's atoms has left its own site, which may take a high barrier. The values assume that such an atom stays near, though it may go off altogether and leave the guest with a vacancy. Its own record lists a doubt.", "r²SCAN": 7.89, "r²SCAN+rVV10": 7.79, "PBEsol": 7.31, "RPBE": 7.18}]}, {"quantity": "the static migration barrier in the easiest direction, in eV", "methods_and_checks": [{"for": ["H"], "about": "Calculated in VASP, in an ideal crystal, at r²SCAN's structures, which began from learned potentials' searches. The other methods are single points. A check against measurements of hydrogen in compounds had too few cases for a verdict."}, {"for": ["He", "F", "P", "S", "Cl", "Ar", "Br", "I"], "about": "Calculated in VASP, in an ideal crystal, at r²SCAN's structures, which began from learned potentials' searches. The other methods are single points. We found no sound measurement for this sort of guest and host, so these values are unchecked."}, {"for": ["B", "C", "N", "O"], "about": "Calculated in VASP, in an ideal crystal, at r²SCAN's structures, which began from learned potentials' searches. The other methods are single points. A check against measurements of B, C, N or O in compounds had too few cases for a verdict."}], "members": [{"member": "H", "note": "Its own record lists a doubt.", "r²SCAN": 1.37, "r²SCAN+rVV10": 1.39, "PBEsol": 1.35, "RPBE": 1.23}, {"member": "He", "note": "With vacancies in equilibrium, r²SCAN has at most about 10^-10 of the guests as interstitials at 400 °C. Its own record lists a doubt.", "r²SCAN": 0.46, "r²SCAN+rVV10": 0.48, "PBEsol": 0.43, "RPBE": 0.27}, {"member": "B", "note": "With vacancies in equilibrium, r²SCAN has at most about 10^-1 of the guests as interstitials at 400 °C. Its own record lists a doubt.", "r²SCAN": 1.48, "r²SCAN+rVV10": 1.52, "PBEsol": 1.54, "RPBE": 1.3}, {"member": "C", "note": "Its own record lists a doubt.", "r²SCAN": 2.13, "r²SCAN+rVV10": 2.15, "PBEsol": 2.19, "RPBE": 1.93}, {"member": "N", "note": "Its own record lists a doubt.", "r²SCAN": 1.2, "r²SCAN+rVV10": 1.21, "PBEsol": 1.35, "RPBE": 1.04}, {"member": "O", "note": "Its own record lists a doubt.", "r²SCAN": 0.95, "r²SCAN+rVV10": 0.94, "PBEsol": 0.69, "RPBE": 0.73}, {"member": "F", "note": "With vacancies in equilibrium, r²SCAN has at most about 10^-6 of the guests as interstitials at 400 °C. Its own record lists a doubt.", "r²SCAN": 1.04, "r²SCAN+rVV10": 1.07, "PBEsol": 0.89, "RPBE": 0.78}, {"member": "P", "note": "With vacancies in equilibrium, r²SCAN has at most about 10^-20 of the guests as interstitials at 400 °C. Its own record lists a doubt.", "r²SCAN": 0.55, "r²SCAN+rVV10": 0.56, "PBEsol": 0.51, "RPBE": 0.5}, {"member": "S", "note": "With vacancies in equilibrium, r²SCAN has at most about 10^-16 of the guests as interstitials at 400 °C. Its own record lists a doubt.", "r²SCAN+rVV10": 0.51, "PBEsol": 0.48, "RPBE": 0.42}, {"member": "Cl", "note": "With vacancies in equilibrium, r²SCAN has at most about 10^-19 of the guests as interstitials at 400 °C. Its own record lists a doubt.", "r²SCAN": 0.15, "r²SCAN+rVV10": 0.14, "PBEsol": 0.15, "RPBE": 0.12}, {"member": "Ar", "note": "In its lowest form the guest has taken a host atom's site, and pushed that atom out. In the lowest interstitial at least one of the host's atoms has left its own site, which may take a high barrier. The values assume that such an atom stays near, though it may go off altogether and leave the guest with a vacancy. By the quicker settings, the guest in the undisturbed crystal lies about 0.8 eV higher, and would have a higher solution energy, a stronger binding to vacancies and perhaps a lower barrier, by up to that much. With vacancies in equilibrium, r²SCAN has at most about 10^-22 of the guests as interstitials at 400 °C. Its own record lists a doubt.", "PBEsol": 0.42, "RPBE": 0.69}, {"member": "Br", "note": "In its lowest form the guest has taken a host atom's site, and pushed that atom out. With vacancies in equilibrium, r²SCAN has at most about 10^-22 of the guests as interstitials at 400 °C. Its own record lists a doubt.", "r²SCAN+rVV10": 0.75, "PBEsol": 0.59, "RPBE": 0.52}, {"member": "I", "note": "In its lowest form the guest has taken a host atom's site, and pushed that atom out. In the lowest interstitial at least one of the host's atoms has left its own site, which may take a high barrier. The values assume that such an atom stays near, though it may go off altogether and leave the guest with a vacancy. With vacancies in equilibrium, r²SCAN has at most about 10^-22 of the guests as interstitials at 400 °C. Its own record lists a doubt.", "r²SCAN": 2.08, "r²SCAN+rVV10": 2.13, "PBEsol": 2.0, "RPBE": 1.79}]}, {"quantity": "log₁₀ of a lone interstitial's diffusivity in m²/s, in the fastest direction at 400 °C, by transition-state theory with the guest's own vibrations", "methods_and_checks": [{"for": ["H"], "about": "Calculated in VASP, in an ideal crystal, at r²SCAN's structures, which began from learned potentials' searches. The other methods are single points. A check against measurements of hydrogen in compounds had too few cases for a verdict."}, {"for": ["He", "F", "P", "S", "Cl", "Ar", "Br", "I"], "about": "Calculated in VASP, in an ideal crystal, at r²SCAN's structures, which began from learned potentials' searches. The other methods are single points. We found no sound measurement for this sort of guest and host, so these values are unchecked."}, {"for": ["B", "C", "N", "O"], "about": "Calculated in VASP, in an ideal crystal, at r²SCAN's structures, which began from learned potentials' searches. The other methods are single points. A check against measurements of B, C, N or O in compounds had too few cases for a verdict."}], "members": [{"member": "H", "note": "Its own record lists a doubt.", "r²SCAN": -15.5, "r²SCAN+rVV10": -15.7, "PBEsol": -15.4, "RPBE": -14.5}, {"member": "He", "note": "With vacancies in equilibrium, r²SCAN has at most about 10^-10 of the guests as interstitials at 400 °C. Its own record lists a doubt.", "r²SCAN": -9.4, "r²SCAN+rVV10": -9.5, "PBEsol": -9.0, "RPBE": -8.0}, {"member": "B", "note": "With vacancies in equilibrium, r²SCAN has at most about 10^-1 of the guests as interstitials at 400 °C. Its own record lists a doubt.", "r²SCAN": -16.3, "r²SCAN+rVV10": -16.5, "PBEsol": -16.7, "RPBE": -14.9}, {"member": "C", "note": "Its own record lists a doubt.", "r²SCAN": -20.8, "r²SCAN+rVV10": -21.0, "PBEsol": -21.3, "RPBE": -19.3}, {"member": "N", "note": "Its own record lists a doubt.", "r²SCAN": -14.4, "r²SCAN+rVV10": -14.5, "PBEsol": -15.5, "RPBE": -13.2}, {"member": "O", "note": "Its own record lists a doubt.", "r²SCAN": -13.2, "r²SCAN+rVV10": -13.1, "PBEsol": -11.2, "RPBE": -11.6}, {"member": "F", "note": "With vacancies in equilibrium, r²SCAN has at most about 10^-6 of the guests as interstitials at 400 °C. Its own record lists a doubt.", "r²SCAN": -13.7, "r²SCAN+rVV10": -13.9, "PBEsol": -12.8, "RPBE": -11.8}, {"member": "P", "note": "With vacancies in equilibrium, r²SCAN has at most about 10^-20 of the guests as interstitials at 400 °C. Its own record lists a doubt.", "r²SCAN": -11.3, "r²SCAN+rVV10": -11.4, "PBEsol": -11.0, "RPBE": -10.8}, {"member": "S", "note": "With vacancies in equilibrium, r²SCAN has at most about 10^-16 of the guests as interstitials at 400 °C. Its own record lists a doubt.", "r²SCAN+rVV10": -10.5, "PBEsol": -10.2, "RPBE": -9.9}, {"member": "Cl", "note": "With vacancies in equilibrium, r²SCAN has at most about 10^-19 of the guests as interstitials at 400 °C. Its own record lists a doubt.", "r²SCAN": -8.3, "r²SCAN+rVV10": -8.3, "PBEsol": -8.4, "RPBE": -8.3}, {"member": "Ar", "note": "In its lowest form the guest has taken a host atom's site, and pushed that atom out. In the lowest interstitial at least one of the host's atoms has left its own site, which may take a high barrier. The values assume that such an atom stays near, though it may go off altogether and leave the guest with a vacancy. By the quicker settings, the guest in the undisturbed crystal lies about 0.8 eV higher, and would have a higher solution energy, a stronger binding to vacancies and perhaps a lower barrier, by up to that much. With vacancies in equilibrium, r²SCAN has at most about 10^-22 of the guests as interstitials at 400 °C. Its own record lists a doubt.", "r²SCAN": -13.6, "r²SCAN+rVV10": -13.4, "PBEsol": -11.3, "RPBE": -13.4}, {"member": "Br", "note": "In its lowest form the guest has taken a host atom's site, and pushed that atom out. With vacancies in equilibrium, r²SCAN has at most about 10^-22 of the guests as interstitials at 400 °C. Its own record lists a doubt.", "r²SCAN+rVV10": -13.5, "PBEsol": -12.3, "RPBE": -11.8}, {"member": "I", "note": "In its lowest form the guest has taken a host atom's site, and pushed that atom out. In the lowest interstitial at least one of the host's atoms has left its own site, which may take a high barrier. The values assume that such an atom stays near, though it may go off altogether and leave the guest with a vacancy. With vacancies in equilibrium, r²SCAN has at most about 10^-22 of the guests as interstitials at 400 °C. Its own record lists a doubt.", "r²SCAN": -23.6, "r²SCAN+rVV10": -24.0, "PBEsol": -23.0, "RPBE": -21.4}]}]}